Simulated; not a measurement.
{"formula": "NbSeS", "space_group": "P-6m2", "property": "optical response and colour of a metal", "method": {"name": "r²SCAN+rVV10", "program": "dft", "known_error": "In our tests on 21 metals, its reflectance near 633 nm missed the measured one by 4 percentage points in the median, but by 19 to 28 in copper, TiN and AuAl₂, and in an earlier test by 38 in VN."}, "notes": ["The spectrum is that of independent particles, without local fields or spin–orbit coupling. The free electrons' damping isn't calculated, but taken as 0.1 eV. The transitions between bands are smeared by 0.1 eV, and their lifetimes, which would smooth peaks and dips, are left out.", "A reflectance is a flat surface's at normal incidence, and the colour is that of its mirror reflection in daylight. They and ε are means over polarisations. The film is free-standing and has that mean ε, and the sunlight is AM1.5G. The sphere is far smaller than the wavelength, and a value for a range is a mean over photon energy.", "These are the figures of the magnetic order that is given, and can change much with that order. The plasma energy and colour can be far off if the moments are false. Local fields would change ε most for light polarised perpendicular to its layers.", "The lowest plasmon is taken as the first energy at which ε₁ rises through zero with an ε₂ under 2, or under 5 if that zero is sharp. The strongest peak of energy loss can lie far higher.", "The remaining notes are on the crystal's structure and ground state.", "r²SCAN+rVV10 can give a metal moments that are too large, or that the real one lacks, and can choose the wrong order."], "caution": "The crystal's structure or ground state is in some doubt; see the notes after the results.", "structure": {"cell": {"a": 3.408, "c": 12.448}, "sites": [["Nb", "1a", 0, 0, 0], ["Nb", "1b", 0, 0, 0.5], ["Se", "2h", "1/3", "2/3", 0.1356], ["S", "2i", "2/3", "1/3", 0.3766]], "relaxed_in": "r²SCAN+rVV10", "starting_structure": "a calculated one from the Open Quantum Materials Database"}, "values": {"unscreened_plasma_energy_of_free_electrons_eV": 1.76, "least_unscreened_plasma_energy_over_polarisations_eV": 1.41, "polarisation_of_plasmon_and_onset": "across c", "lowest_plasmon_eV": 0.52, "interband_onset_eV": null, "width_of_clear_window_above_plasmon_eV": 0.36, "reflectance_percent": {"450 nm": 39, "550 nm": 33, "633 nm": 31, "650 nm": 31}, "permittivity_at_633_nm": {"ε1": 11, "ε2": 5.3}, "interband_ε2": {"0.5 eV": 0.58, "0.75 eV": 1.6, "1 eV": 6.3, "1.25 eV": 6.0, "1.5 eV": 4.7, "2 eV": 5.1, "3 eV": 10, "5 eV": 13}, "colour_CIELAB": {"L*": 64, "a*": -1, "b*": -7, "C*": 7}, "sunlight_absorbed_by_an_opaque_piece_percent": 67, "daylight_through_a_10_nm_film_percent": 49, "width_of_hyperbolic_range_eV": 0.0, "absorption_of_a_small_sphere_in_water_um2_per_um3": {"400 to 700 nm": 6.6, "700 to 1350 nm": 3.8}, "mean_interband_ε2_from_800_to_2500_nm": 4.2}, "ground_state": {"method": "r²SCAN+rVV10", "program": "dft", "energy_above_hull_meV_per_atom": 19, "magnetic_order": "ferromagnetic", "kind_of_order_is_decided_in_this_method": false}, "notes_on_the_results": {"notes": ["The free electrons' plasma energy is 1.76 eV (1.9 across c and 1.4 along c). The plasmon is given for light polarised across c, where the crystal conducts best. With the transitions between bands, the lowest plasmon lies at 0.52 eV, where that polarisation's ε₁ rises through zero and ε₂, with the free electrons' part, is 2.9. With such a loss a zero counts only if its width is under a fifth of its energy, and this one's width is 0.09 eV, which depends on the assumed damping. By axis, the lowest plasmons are: 0.52 eV across c and none under 8 eV (a zero at 0.43 eV is too damped) along c.", "Up to 8 eV, the mean ε₂ of the transitions between bands has local peaks of 7.9 at 1.1 eV, 12 at 2.8 eV and 14 at 5.1 eV. For light polarised across c, the ε₂ of the transitions between bands is already over 1 at 0.3 eV, the lowest energy that is looked at, so no onset is given. But it falls under 1 higher up. Counting only energies below 5 eV, it stays there longest from 0.46 eV, and that stretch ends at 0.88 eV. It stays under 1 from the plasmon up to 0.88 eV, which is a clear window of 0.36 eV.", "At 633 nm, by axis, ε is 12 + 7.3i across c and 7.6 + 1.3i along c. Depending on the polarisation, it reflects 35% across c and 22% along c, a contrast of 13 points.", "Between 0.5 and 5 eV, a small sphere of it in water absorbs with its most prominent peak at 3.18 eV, where its cross-section for each volume is 17 μm² per μm³ and ε is 4.4 + 9.2i for the polarisation that absorbs most. By 5 eV that cross-section has risen further, to 31. The sphere's plasmon needs ε₁ near −3.5 and a small ε₂.", "From 5.17 eV to 6.10 eV, ε₁ is negative for one polarisation and positive for another, and that is the widest of several such stretches. But to count as hyperbolic it has to be larger in size than ε₂ in both, and no such range is 0.05 eV wide. Within that stretch it comes nearest at 5.57 eV, where ε is −1.7 + 9.4i across c and 2.9 + 15i along c.", "The remaining notes are on the crystal's structure and ground state.", "Another structure of this formula, one from the Materials Project in space group P-3m1, lies 7 meV per atom below the crystal.", "The magnetic order is undecided, since the lowest states are too close to rank with confidence."]}, "run_times": {"this_property": ["r²SCAN+rVV10 single point with independent-particle optics (6 atoms, 1,024 k-points, 83 bands, k·p interpolation between the k-points, spin-polarised): 2.5 min on 4 vCPUs (Intel Xeon)."]}}